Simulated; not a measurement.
{"formula": "CaYCuTe2S", "space_group": "Cmcm", "property": "relaxed structure and formation energy", "method": {"name": "r²SCAN", "program": "dft", "known_error": "On compounds other than oxides and halides in our tests, it missed measured formation enthalpies by 0.06 eV per atom and volumes by 1.6% on average. Its competing phases and elements may have used any of our builds. Put on one zero, their energies agreed within 0.13 meV per atom in nine of ten, but about one magnetic run in fifty ended in another state."}, "notes": ["A learned potential took the relaxation's first steps, and DFT finished it. No distortion of lower symmetry was looked for, except any that an order of spins or orbitals brings, so the crystal may be unstable against one.", "The values with spin–orbit coupling rest on a further run, with no atom moved. All the others leave it out.", "The hull is built from a list of measured and predicted phases of these elements, in the same method. Most of those were relaxed by a learned potential and then loosely by DFT, which in a few left the potential's cell as it was.", "In our tests the cohesive energies of 22 transition metals missed by 0.4 eV per atom on average, and a compound carries its elements' errors in proportion.", "Our list of phases has no other structure of this formula, so none was compared.", "r²SCAN puts Cu's and Ag's filled d levels too high, so such a compound's gap is typically 0.6 to 1.1 eV too narrow, and can close.", "With spin–orbit coupling a gap in r²SCAN is usually too narrow, so it needn't be nearer the real one than the gap without."], "structure": {"cell": {"a": 4.145, "b": 13.995, "c": 10.439}, "sites": [["Ca", "4c", 0, 0.28, 0.25], ["Y", "4a", 0, 0, 0], ["Cu", "4c", 0, 0.518, 0.25], ["Te", "8f", 0, 0.3506, 0.5695], ["S", "4c", 0, 0.9287, 0.25]], "relaxed_in": "r²SCAN", "before_relaxation": {"source": "a calculated one from the Open Quantum Materials Database", "space_group": "Cmcm", "cell": {"a": 4.106, "b": 14.076, "c": 10.361}, "sites": [["Ca", "4c", 0, 0.2775, 0.25], ["Y", "4a", 0, 0, 0], ["Cu", "4c", 0, 0.5174, 0.25], ["Te", "8f", 0, 0.3489, 0.5687], ["S", "4c", 0, 0.9264, 0.25]]}}, "values": {"formation_energy_eV_per_atom": -1.498, "energy_above_hull_meV_per_atom": 67, "cohesive_energy_eV_per_atom": 4.43, "band_gap_eV": 0.8, "gap_is_direct": false, "least_direct_gap_eV": 1.23, "density_g_per_cm3": 5.26, "volume_Å3_per_atom": 25.23, "magnetic_order": "none", "formation_energy_with_spin_orbit_eV_per_atom": -1.492, "band_gap_with_spin_orbit_eV": 0.64, "least_direct_gap_with_spin_orbit_eV": 1.07, "dimensions_of_bonding": 3, "is_polar": false, "nearest_neighbours_Å": {"Cu–S": 2.42, "Cu–Te": 2.63, "Y–S": 2.79, "Ca–S": 2.94}, "neighbours": {"Ca": "2 S at 2.94 Å (90° apart), 1 Cu at 3.33 Å and 6 Te (4 at 3.35 and 2 at 3.48 Å)", "Y": "2 S at 2.79 Å, 4 Te at 3.03 Å and 4 Cu at 3.34 Å [YS₂Te₄ octahedron, angles 86 to 94°]", "Cu": "2 S at 2.42 Å, 2 Te at 2.63 Å, 1 Ca at 3.33 Å and 4 Y at 3.34 Å [CuS₂Te₂ tetrahedron, angles 91 to 118°]", "Te": "1 Cu at 2.63 Å, 2 Y at 3.03 Å and 3 Ca (2 at 3.35 and 1 at 3.48 Å)", "S": "2 Cu at 2.42 Å (118° apart), 2 Y at 2.79 Å and 2 Ca at 2.94 Å"}, "lowest_mixture_of_other_formulas": [{"formula": "Y2TeS2", "space_group": "Immm", "share_of_atoms": 0.417, "formation_energy_eV_per_atom": -2.172, "structure_is_from": "the Materials Project"}, {"formula": "CaTe", "space_group": "Fm-3m", "share_of_atoms": 0.333, "formation_energy_eV_per_atom": -1.925, "structure_is_from": "the Materials Project"}, {"formula": "Cu7Te4", "space_group": "P-3m1", "share_of_atoms": 0.229, "formation_energy_eV_per_atom": -0.081, "structure_is_from": "OQMD"}, {"formula": "Cu", "share_of_atoms": 0.021}], "energy_above_that_mixture_meV_per_atom": 67}, "notes_on_the_results": {"notes": ["Through its 6 Te and 2 S, Ca shares faces with 2 Ca, edges with 4 Ca, 6 Y and 3 Cu, and corners with 4 Y and 4 Cu. Through its 4 Te and 2 S, Y shares edges with 6 Ca, 2 Y and 4 Cu, and corners with 4 Ca and 2 Y (Y–S–Y 138°). Through its 2 Te and 2 S, Cu shares edges with 3 Ca and 4 Y, and corners with 4 Ca and 2 Cu (Cu–S–Cu 118°).", "The formation energy is relative to fcc Ca, hcp Y (ferromagnetic in r²SCAN, unlike the real metal; the moments lower that metal by about 40 meV per Y atom), fcc Cu, trigonal Te and orthorhombic S₈.", "No moments survive from a start with parallel spins.", "The band gap is indirect, from Γ to the zone-boundary point k = (0, 1, 0). The least direct gap lies at Γ. Here k is in the reciprocal axes of the conventional cell."]}, "run_times": {"relaxation_and_ground_state": ["The learned potential PET-MAD, first guess at the structure, which DFT may not use (12 atoms): 10 s on 4 vCPUs (Intel Xeon).", "r²SCAN single point, 4 runs (12 atoms): from 11 s (48 k-points) to 24 s (192 k-points) on 4 vCPUs (AMD EPYC), summing to 74 s.", "r²SCAN relaxation (12 atoms, 81 k-points, 4 steps): 9 s on 16 vCPUs (AMD EPYC).", "r²SCAN single point with band energies (12 atoms, 96 k-points, bands at 99 k-points): 12 s on 16 vCPUs (AMD EPYC).", "r²SCAN single point with band energies (12 atoms, 96 k-points, bands at 8 k-points): 15 s on 4 vCPUs (AMD EPYC).", "r²SCAN+SOC single point with band energies, 2 runs (12 atoms, 48 k-points): 16 s (bands at 10 k-points) and 17 s (with a search for the band edges over many further k-points) on 16 vCPUs (AMD EPYC).", "Together these used 21 vCPU-minutes."]}}